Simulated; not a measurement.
{"formula": "Na2NpCl6", "space_group": "P4_2/mnm", "property": "refractive index and optical absorption", "method": {"name": "r²SCAN+rVV10 by independent particles, moved to HSE06's gap, without excitons, local fields, phonons or spin–orbit coupling", "program": "dft", "known_error": "We have no test on magnets, and in our tests on 54 other crystals with direct gaps over 1.2 eV, it missed the refractive index measured below the gap by 3% on average."}, "notes": ["Spin–orbit coupling, which is left out, splits a partly filled f shell, and may change the gap and this spectrum markedly.", "The onsets share the error of HSE06's gap. We have no test on such magnets, and in our tests on four magnetic dioxides of actinides HSE06 missed the measured gap by 0.3 eV on average.", "The remaining notes are on the crystal's structure and ground state.", "A partly filled 5f shell has several states in r²SCAN, and a calculation can end in one that is up to 0.1 eV per atom above the lowest, with another gap and another ranking of the magnetic orders.", "The ground state's moments on neptunium are the spins alone, without the orbital moments that spin–orbit coupling brings. The real moments on neptunium, and their order, may be quite different, or they may vanish.", "r²SCAN puts the filled 5f levels of neptunium too high and the empty ones too low, so the real gap may be much wider than r²SCAN's, as it was by 1.5 to 2 eV in our tests of three dioxides.", "With spin–orbit coupling a gap in r²SCAN+rVV10 is usually too narrow, so it needn't be nearer the real one than the gap without.", "r²SCAN+rVV10 can choose the wrong magnetic order, or give one to a crystal that really has none."], "caution": "Some of these results are doubtful; see the notes after them.", "values": {"refractive_index_at_long_wavelengths": 1.69, "electronic_permittivity": 2.85, "refractive_index_at_589_nm": 1.72, "refractive_index_at_589_nm_by_polarisation": {"across c": 1.71, "along c": 1.73}, "birefringence_at_long_wavelengths": 0.02, "birefringence_at_589_nm": 0.021, "abbe_number": 35, "onset_of_direct_absorption_at_1_per_μm_eV": 4.59, "onset_above_band_gap_eV": 0.99, "onset_of_direct_absorption_at_10_per_μm_eV": 4.82, "direct_absorption_at_589_nm_per_μm": 0, "efficiency_of_an_ideal_solar_cell_0.5_μm_thick_by_direct_absorption_percent": 0.2}, "structure": {"cell": {"a": 6.38, "c": 12.178}, "sites": [["Na", "4e", 0, 0, 0.3341], ["Np", "2a", 0, 0, 0], ["Cl", "4f", 0.2895, 0.2895, 0], ["Cl", "8j", 0.3041, 0.3041, 0.3421]], "relaxed_in": "r²SCAN+rVV10", "starting_structure": "a calculated one from the Alexandria database"}, "ground_state": {"method": "r²SCAN+rVV10", "program": "dft", "energy_above_hull_meV_per_atom": 0, "magnetic_order": "ferromagnetic", "kind_of_order_is_decided_in_this_method": false}, "notes_on_the_results": {"notes": ["Every transition is moved up by 1.82 eV, which makes the least direct gap 3.62 eV, as in HSE06. That is also its band gap, to within 0.02 eV.", "The transition across r²SCAN+rVV10's least direct gap, at Γ, is forbidden or nearly so: its Kane energy 2|p|²/m is under 0.01 eV. No transition at that point up to 3.0 eV higher has a mean Kane energy of 1 eV.", "Direct absorption that is under 1 per μm, but can still matter in a thick piece, begins at the least direct gap of 3.62 eV.", "Some polarisation reaches 1 per μm at 4.58 eV, and at 4.74 eV all of them do, a spread of 0.16 eV. By axis, it is first reached at 4.58 eV across c and 4.74 eV along c.", "Up to 11 eV, the mean ε₂, smoothed by 0.1 eV, has peaks of 0.75 at 4.9 eV, 3.8 at 6.9 eV, 1.3 at 7.9 eV and 3.1 at 9.0 eV.", "The shift exceeds the gap that it corrects, so the strength of the absorption near the edge is uncertain. Where that absorption is strong, the index is uncertain too, even at long wavelengths. In a magnet one shift for all transitions is crude, and those within an ion's own shell, which colour many such crystals, are missing. With Np, spin–orbit coupling could lower the edge by anything from almost nothing to about 1.2 eV, and no value from this spectrum is corrected for that. If p, d or f levels of Np form a band edge, spin–orbit coupling mixes them, which can brighten a weak or forbidden transition, though not one that parity forbids, and can shrink the spread between polarisations. r²SCAN+rVV10 misplaces the f levels of Np, so the transitions from or to them are unreliable.", "The remaining notes are on the crystal's structure and ground state.", "The magnetic order is undecided, since the lowest states are too close to rank with confidence."]}, "run_times": {"this_property": ["HSE06 single point with band energies, 2 runs (18 atoms, 18 k-points, bands at 6 k-points, spin-polarised): 4.3 to 4.9 min each on 16 vCPUs (Intel Xeon).", "PBEsol+U single point, 2 runs (18 atoms, 8 k-points, spin-polarised): 12 to 28 s each on 4 vCPUs (AMD EPYC).", "PBEsol+U search for the lowest filling of the orbitals (18 atoms, 8 k-points, spin-polarised, light settings): 4.5 min on 4 vCPUs (Intel Xeon).", "r²SCAN+rVV10 single point with independent-particle optics, 2 runs (18 atoms, 72 k-points, spin-polarised): 24 s (1 k-point for the optics, 57 empty bands) and 5.5 min (113 empty bands, k·p interpolation between the k-points) on 16 vCPUs.", "Together these used 4.4 vCPU-hours."]}}